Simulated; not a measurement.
{"property": "capture of carriers at a defect's level", "host": "α-Al₂O₃", "formula": "Al2O3", "space_group": "R-3c", "defect": "F on a site of O next to N on a site of O", "symbol": "F_O–N_O", "level": "(+1/0)", "method": "Every value is calculated by DFT, and not measured, in our plane-wave PAW DFT code. Each is under its method's name: the screened hybrid HSE06; DD-r²SCAN, which is r²SCAN with a share of 1/ε∞ = 0.322 of unscreened exact exchange; the middle-range hybrid HISS; or plain r²SCAN, whose gap is too narrow. The cell has 190 sites, on r²SCAN's lattice, with one mean-value k-point and smooth cutoffs centred on 510 eV (HSE06 and HISS) and 570 eV (DD-r²SCAN and r²SCAN). Each charge's start came from a search of many sites, shapes and spins in r²SCAN and HSE06, on an earlier build. HSE06 relaxed those starts. To find two states that a downhill path joins, one charge's structure is then given the other charge and relaxed. Each method relaxed both states at those spins, and followed each along the line through the minima, with closed shells kept unpolarised. Lower electronic states were searched for at both minima's structures, and not at the other points. The points take a looser SCF tolerance than the default, which moved a test's energy by under 0.2 meV. Where the carrier leaves its orbital on the defect, the difference of the two curves is extended as a straight line. Levels have Kumagai and Oba's correction (Phys. Rev. B 89, 195205), and count from that method's own band edges. The ions beyond the cell are added, as a second vibration that a point charge displaces, to the relaxation energies, Huang–Rhys factors, light, barriers and cross-sections. Cross-sections follow Alkauskas, Yan and Van de Walle (Phys. Rev. B 90, 075202), on each method's anharmonic curves. All take HSE06's electron–phonon coupling with the bands within 26 meV of the edge, uncorrected for the cell's charge, and a point charge's Sommerfeld factor at HSE06's harmonic mean mass. That analysis is by our own code. There is no spin–orbit coupling, dispersion term, vibrational entropy or narrowing of the gap by vibrations.", "lab_check": {"result": "This kind missed most of the marks that were set before it was compared with measurements. Only its levels passed. The figures are HSE06's, mostly for Si, Ge and GaN, and no gate oxide or silicon nitride was checked.", "levels": "Passed in HSE06 and DD-r²SCAN, and missed in the other two. 55 of 57 were found, and missed by 0.13 eV on average (10% of the gap), and by up to 0.67. DD-r²SCAN's missed by 0.13, HISS's by 0.18 and r²SCAN's by 0.28. Differences within a host missed by 0.14 eV, which is 90% of their mean size, though those over 0.2 eV had the right sign in 93% of pairs. The only three in oxides (Ga₂O₃ and ZnO) were all about 0.4 eV too shallow (34 to 71% of their depth). HSE06's gaps of GaN and AlN are 8% too narrow, and the other hybrids' 5 to 16% too wide. Oxides' gaps may be further off.", "relaxation_energies": "Missed. 20 were too large by 0.17 eV on average (53% of the measured mean), as an offset and not a factor, and the other hybrids' were larger still. In GaN about 0.07 eV of that comes from how the measured ones are defined. Changes within a host were good to 28%, and those over 0.1 eV had the right sign in 96% of pairs. Ten phonon energies were 37% too low, largely as they leave out the ions beyond the cell.", "light": "Missed. All 16 energies were too low, by 0.45 eV on average (17%; DD-r²SCAN's missed by 12% and HISS's by 11%) and by up to 1.3 in ZnO, though changes over 0.2 eV within a host all had the right sign. Ten widths in GaN were within 11% on average, but their order was unreliable.", "cross_sections": "Missed badly. 30 of 44 got a value. The 16 that release under three times their relaxation energy were off by a median factor of 10, and by up to 10⁵. The other 14 were off by a median factor of about 6,000, and by up to 10¹⁰ or more, nearly all too low, as were all 7 at attractive centres.", "barriers": "Missed. The cross-sections' own had a value for only 11, which missed by 0.02 eV on average, or as much as their size. Of the 16 classical barriers on the curves, 8 were under 0.1 eV, and the rest were 0.12 to 2.3 eV. So a high barrier or a small cross-section here doesn't show that the real capture is slow."}, "known_error": "A random sample, of 69 levels of 25 defects, was repeated in HSE06 in a cell about twice as large, at one k-point. In gaps over 2 eV the levels moved by 0.3% of the gap on average, the relaxation energies by 1.5% of their mean and the barriers by 5% of theirs. In narrower gaps those were 1.3%, 7% and 27%, the last mostly in a few cases. Cross-sections typically moved under twofold, but at worst by over 10⁵ (in Ge). By the later, fuller set of those repeats, about one in nine distances between the minima, and one in seven Huang–Rhys factors, moved by 10% or more. Searching 26 crossings in all coordinates changed their barriers by about 20% of their mean, and lowered 5 by over 0.1 eV. In a small cell, VASP's HSE06 repeated 172 sums of the two relaxation energies to 0.3% of their mean in the wider gaps, and to 0.5% in the narrower. In one more it ended in another electronic state, and was 55% higher. A barrier that rests on an extended curve is rough. Searching 61 defects again, with three times the random moves, found a lower state at 7 of their 183 stable charges (4%).", "definitions": "Q is the mass-weighted distance along the straight line from the higher charge's minimum (x = 0) to the lower's (x = 1). A charge's relaxation energy is its energy at the other's structure above its own minimum. Its phonon energy is from the cell's curvature along Q about that minimum, and its Huang–Rhys factor counts the phonons in its relaxation. A barrier on the curves is the least classical energy at which the two states meet, with the carrier at its band's edge. Tunnelling or a crossing off the line can make a real activation energy far lower, and a repulsive centre's field adds to it. Marcus's is (released − λ)²/4λ, for the mean relaxation energy λ, where the two are within twofold. A capture is inverted if it releases more than the final charge's relaxation energy. Light's energies are vertical ones, between the level and that band's edge. They're given where they lie in the gap and both charges keep the carrier on the defect, and don't show that it glows. A width is at half height, for a Gaussian. It takes one vibration along the line for all those in the cell, and so is narrower than they would give wherever soft and stiff ones both take part. A cross-section is for direct capture by many phonons alone, into one final structure, and is the coefficient over √(3kT/m), with the density-of-states mass. It leaves out capture through excited or hydrogen-like states, other vibrations, Auger capture and light, so a real one can be far larger. The carrier is taken to be in its band, though many oxides trap holes by themselves. A host's atom between the sites, with an empty site beside it, has sometimes just swung aside by about 1 Å, with its bonds whole. A small v is a vacancy.", "notes_with_values_in_HSE06_unless_they_name_another_method": ["Some of these results are doubtful; see the notes after them."], "band_gap_eV": {"HSE06": 8.11, "DD-r²SCAN": 10.15, "HISS": 9.45, "r²SCAN": 7.15}, "level_above_valence_band_eV": {"HSE06": 2.28, "DD-r²SCAN": 3.46, "HISS": 2.96, "r²SCAN": 1.57}, "distance_between_the_minima_u½Å": {"HSE06": 1.61, "DD-r²SCAN": 1.67, "HISS": 1.67, "r²SCAN": 1.57}, "longest_move_of_an_atom_Å": {"HSE06": 0.14, "DD-r²SCAN": 0.14, "HISS": 0.14, "r²SCAN": 0.13}, "part_of_each_relaxation_energy_from_ions_beyond_the_cell_eV": 0.39, "states": [{"charge": 1, "net_spin_μB": 1, "structure_in_HSE06": "One F lies on a 4-fold site of O, with 4 Al at 1.91 to 2.28 Å. One N lies on a 4-fold site of O, with 4 Al at 1.91 to 2.05 Å. Those two atoms are 2.65 Å apart.", "relaxation_energy_eV": {"HSE06": 1.51, "DD-r²SCAN": 1.64, "HISS": 1.65, "r²SCAN": 1.39}, "phonon_energy_meV": {"HSE06": 60, "DD-r²SCAN": 60, "HISS": 61, "r²SCAN": 59}, "Huang_Rhys_factor": {"HSE06": 22.0, "DD-r²SCAN": 24.0, "HISS": 24.0, "r²SCAN": 21.0}}, {"charge": 0, "net_spin_μB": 0, "structure_in_HSE06": "One F lies on a 4-fold site of O, with 4 Al at 1.87 to 2.26 Å. One N lies on a 4-fold site of O, with 4 Al at 1.83 to 1.88 Å. Those two atoms are 2.63 Å apart.", "relaxation_energy_eV": {"HSE06": 1.57, "DD-r²SCAN": 1.67, "HISS": 1.68, "r²SCAN": 1.52}, "phonon_energy_meV": {"HSE06": 63, "DD-r²SCAN": 63, "HISS": 64, "r²SCAN": 63}, "Huang_Rhys_factor": {"HSE06": 22.0, "DD-r²SCAN": 24.0, "HISS": 24.0, "r²SCAN": 21.0}}], "electron_capture": {"reaction": "F_O–N_O(+1) + e⁻ → F_O–N_O(0)", "centre": "attractive", "energy_released_eV": {"HSE06": 5.84, "DD-r²SCAN": 6.69, "HISS": 6.49, "r²SCAN": 5.58}, "barrier_on_the_curves_eV": {"HSE06": "over 2.5", "DD-r²SCAN": "over 2.5", "HISS": "over 2.5", "r²SCAN": "over 2.5"}, "Marcus's_barrier_eV": {"HSE06": "over 2.5", "DD-r²SCAN": "over 2.5", "HISS": "over 2.5", "r²SCAN": "over 2.5"}, "emitted_light_eV": {"HSE06": 4.26, "DD-r²SCAN": 5.02, "HISS": 4.81, "r²SCAN": 4.06}, "its_width_at_0_K_eV": {"HSE06": 0.8, "DD-r²SCAN": 0.82, "HISS": 0.82, "r²SCAN": 0.79}, "absorbed_light_that_frees_the_carrier_eV": {"HSE06": 7.34, "DD-r²SCAN": 8.33, "HISS": 8.14, "r²SCAN": 6.97}, "doubts_on_the_cross_section": "In HSE06 the capture releases over three times its relaxation energy, where one vibration gives far too little, and other routes usually take over. The coupling along the line is very weak, as it is where symmetry forbids it, so other vibrations, or a band just past the edge, may carry the capture. An attractive centre often captures much faster through its hydrogen-like states.", "direct_multiphonon_cross_section_at_300_K_cm²": {"HSE06": "under 1e-24", "DD-r²SCAN": "under 1e-24", "HISS": "under 1e-24", "r²SCAN": "under 1e-24"}, "in_HSE06": {"coupling_eV_per_u½Å": 0.0014, "coupling_taken_at": "F_O–N_O(0)", "Sommerfeld_factor_at_300_K": 10.0}}, "hole_capture": {"reaction": "F_O–N_O(0) + h⁺ → F_O–N_O(+1)", "centre": "neutral", "energy_released_eV": {"HSE06": 2.28, "DD-r²SCAN": 3.46, "HISS": 2.96, "r²SCAN": 1.57}, "barrier_rests_on_an_extended_curve_in": "r²SCAN", "barrier_on_the_curves_eV": {"r²SCAN": 0.01}, "Marcus's_barrier_eV": {"HSE06": 0.09, "DD-r²SCAN": 0.49, "HISS": 0.25, "r²SCAN": 0.0}, "emitted_light_eV": {"HSE06": 0.77, "DD-r²SCAN": 1.82, "HISS": 1.31, "r²SCAN": 0.18}, "its_width_at_0_K_eV": {"DD-r²SCAN": 0.81, "HISS": 0.81}, "absorbed_light_that_frees_the_carrier_eV": {"HSE06": 3.85, "DD-r²SCAN": 5.13, "HISS": 4.64, "r²SCAN": 3.09}, "doubts_on_the_cross_section": "With the coupling at F_O–N_O(0) instead, HSE06 gives 3.8e-17 cm².", "direct_multiphonon_cross_section_at_300_K_cm²": {"HSE06": 4.2e-16, "DD-r²SCAN": 2.7e-19, "HISS": 2.1e-17, "r²SCAN": 3e-15}, "its_range_among_the_hybrids_in_decades": 3.2, "in_HSE06": {"coupling_eV_per_u½Å": 0.024, "coupling_taken_at": "F_O–N_O(+1)", "Sommerfeld_factor_at_300_K": 1.0, "coefficient_at_300_K_cm³_per_s": 3.4e-09, "cross_section_cm²": {"150 K": 5e-16, "450 K": 4.5e-16}, "its_activation_energy_near_300_K_eV": 0.0}}, "agreement_between_methods": {"the_level_lies": {"in the gap's lower half": "HSE06, DD-r²SCAN, HISS and r²SCAN"}, "the_lower_barrier_on_the_curves_is": {"the hole's": "HSE06, DD-r²SCAN, HISS and r²SCAN"}, "the_electron's_capture_is": {"inverted": "HSE06, DD-r²SCAN, HISS and r²SCAN"}, "the_hole's_capture_is": {"inverted": "HSE06, DD-r²SCAN, HISS and r²SCAN"}, "range_of_λ_among_the_hybrids_as_percent_of_its_mean": 8}, "atoms_in_HSE06": {"orbital_that_takes_the_carrier": "By Löwdin's projections at x = 0.5 and one k-point, which can make like atoms differ, it has 72% on N1 (mostly p), and 1% on the half of the atoms that is furthest from the defect.", "bonds_and_near_distances_that_change_most_Å_from_+1_to_0": ["Al6–N1 2.048 → 1.882", "Al6–F1 2.133 → 2.260", "Al3–O3 1.926 → 2.038", "O1–Al7 2.061 → 1.953", "Al5–N1 1.969 → 1.874", "O2–Al2 1.924 → 2.015"], "columns": "atom | place at x = 0, in Å from the defect's middle | move to x = 1, in Å | moments at x = 0 and 1, in μB | Bader charges likewise", "nearest_atoms": ["F1 | 1.16 -0.64 0.04 | 0.05 -0.01 -0.04 | 0.00 0.00 | -0.95 -0.95", "N1 | -1.16 0.64 -0.04 | 0.04 -0.06 0.04 | 0.70 0.00 | -1.72 -2.41", "Al1 | 2.01 -2.10 0.94 | -0.03 0.02 -0.01 | 0.00 0.00 | 2.59 2.59", "Al2 | -0.46 2.16 0.89 | 0.00 -0.07 -0.09 | 0.03 0.00 | 2.58 2.57", "Al3 | -2.89 0.79 -0.88 | 0.09 -0.03 0.10 | 0.03 0.00 | 2.58 2.57", "Al4 | 1.97 0.84 -0.91 | 0.01 0.00 -0.01 | 0.00 0.00 | 2.59 2.59", "Al5 | -0.60 -0.66 -1.41 | 0.02 0.08 0.04 | 0.03 0.00 | 2.58 2.57", "Al6 | -0.48 -0.63 1.41 | -0.10 0.06 -0.04 | 0.04 0.00 | 2.58 2.57", "O1 | 0.43 0.73 -2.10 | 0.07 0.01 -0.08 | 0.05 0.00 | -1.70 -1.73", "O2 | 0.28 3.38 2.18 | -0.01 0.00 -0.02 | 0.00 0.00 | -1.73 -1.72", "O3 | -4.32 0.76 -2.17 | 0.01 0.00 0.01 | 0.00 0.00 | -1.72 -1.72", "Al7 | 1.93 0.75 -3.52 | -0.01 0.01 0.00 | 0.00 0.00 | 2.59 2.59"]}, "curves_in_HSE06": {"columns": "x | Q in u½Å | the cell's energy in eV above its own minimum, of F_O–N_O(+1) | of F_O–N_O(0). Brackets mark a point that the curve leaves out, as one charge's electrons are changing their state there or before it, and a dash one that wasn't obtained.", "points": ["-1.54 | -2.49 | 2.600 | 7.155", "-1.13 | -1.82 | 1.399 | 5.101", "-0.74 | -1.19 | 0.598 | 3.449", "-0.35 | -0.57 | 0.139 | 2.130", "0.00 | 0.00 | 0.000 | 1.180", "0.25 | 0.40 | 0.069 | 0.672", "0.50 | 0.81 | 0.278 | 0.302", "0.75 | 1.21 | 0.627 | 0.077", "1.00 | 1.61 | 1.113 | 0.000", "1.34 | 2.16 | 1.977 | 0.146", "1.69 | 2.72 | (2.944) | 0.608", "2.03 | 3.28 | – | 1.409", "2.39 | 3.86 | – | 2.611"]}, "host_crystal": {"primitive_cell_Å": ["-4.7596 0.0000 0.0000", "2.3798 -4.1219 0.0000", "-2.3798 1.3740 4.3321"], "supercell_matrix": [[-2, -3, -1], [0, 2, -1], [3, 0, -1]], "nearest_image_Å": 12.7, "means_over_directions_in_r²SCAN": {"optical_permittivity": 3.1, "static_permittivity": 10.1, "mean_longitudinal_optical_phonon_meV": 108}, "masses_of_one_band_and_valley_in_HSE06": {"electron": {"density_of_states": 0.38, "harmonic_mean": 0.38}, "hole": {"density_of_states": 2.1, "harmonic_mean": 0.9}}}, "notes_on_the_results": {"notes_with_values_in_HSE06_unless_they_name_another_method": ["This F_O–N_O(+1) lies 0.08 eV above the lowest that was found at that charge, and so is metastable. The level between the two charges' lowest states is at 2.36 eV from the valence band's edge."]}, "run_times": ["HSE06 relaxation and search for lower electronic states in our DFT code, 4 runs (190 atoms): 18 to 31 s each on one H100.", "HSE06 in our DFT code: both charges' relaxations, the points of both curves, and the searches for lower electronic states (190 atoms): 150 s on one H100.", "HSE06 relaxation of the perfect supercell, and band edges in the primitive cell, in our DFT code (190 atoms): 22 s on one H200.", "HSE06 electron–phonon couplings with the band edges in our DFT code (190 atoms): 106 s on one H100.", "DD-r²SCAN in our DFT code: both charges' relaxations, the points of both curves, and the searches for lower electronic states (190 atoms): 213 s on one H100.", "DD-r²SCAN relaxation of the perfect supercell, and band edges in the primitive cell, in our DFT code (190 atoms): 15 s on one H100.", "HISS in our DFT code: both charges' relaxations, the points of both curves, and the searches for lower electronic states (190 atoms): 245 s on one H100.", "HISS relaxation of the perfect supercell, and band edges in the primitive cell, in our DFT code (190 atoms): 28 s on one H200.", "r²SCAN in our DFT code: both charges' relaxations, the points of both curves, and the searches for lower electronic states (190 atoms): 503 s on 32 vCPUs (Intel Xeon 6975P-C).", "r²SCAN relaxation of the perfect supercell, and band edges in the primitive cell, in our DFT code (190 atoms): 20 s on 32 vCPUs (Intel Xeon)."]}